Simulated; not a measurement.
{"formula": "CsLiSO4", "space_group": "Pnma", "property": "the elastic constants, and the bulk, shear and Young's moduli", "method": {"name": "small strains, starting from the crystal as relaxed in revPBE", "program": "our DFT code", "run_in": "revPBE", "as_run": ["Our DFT code strained the relaxed crystal, in revPBE."], "in_general": "The cell is strained slightly along each independent direction, its atoms are relaxed, and the elastic constants are read from the stresses, in the ground state's own method and magnetic order. The moduli are Hill's means for a dense polycrystal at 0 K. They say how a perfect crystal gives at first, and nothing of when it yields or breaks. Our DFT code, VASP or ABINIT gives the forces and stresses, and our own scripts fit the constants to them. Outside our DFT code they also relax the atoms, and they correct VASP's stress for its cutoff."}, "notes": ["Our DFT code strained the relaxed crystal, in revPBE."], "caution": "Some of these results are doubtful; see the notes after them.", "structure": {"cell": {"a": 9.256, "b": 5.617, "c": 9.849}, "sites": [["Cs", "4c", 0.0089, 0.25, 0.2026], ["Li", "4c", 0.3346, 0.25, 0.9101], ["S", "4c", 0.2077, 0.25, 0.5784], ["O", "4c", 0.048, 0.25, 0.6002], ["O", "4c", 0.2843, 0.25, 0.7124], ["O", "8d", 0.2477, 0.5323, -0.0005]], "relaxed_in": "revPBE", "starting_structure": "a measured one from the Crystallography Open Database"}, "values": {"bulk_modulus_in_GPa": null, "shear_modulus_in_GPa": null, "Young's_modulus_in_GPa": null}, "notes_on_the_results": {"notes": ["Stiffness: a strain of about 1% moves atoms by up to 0.35 Å, too far for the stresses to be taken as linear in it, so there are no reliable elastic constants. The crystal is very soft along that motion, or unstable. Atoms of the site O2 move furthest, one of them roughly along b, under the strain ε₁ = +1%, ε₄ = +1.5% (x along a and y in the plane of a and b).", "A linear fit to the stresses all the same gives, in GPa, C₁₁ = 31.1, C₁₂ = 11.3, C₁₃ = 14.5, C₂₂ = 50.5, C₂₃ = 23.5, C₃₃ = 43.4, C₄₄ = 11.1, C₅₅ = 13.1, C₆₆ = 7.5 (atoms relaxed under strains of about 1%, x along a and y in the plane of a and b). Hill's mean of those gives a bulk modulus of 23.9 GPa and a shear modulus of 11.0 GPa. These numbers may be far off, and don't count as results."]}, "run_times": {"this_calculation": ["Our DFT code, revPBE relaxation in a fixed cell for the elastic constants, 6 runs (28 atoms, 54 k-points): from 45 s (10 steps) to 3.0 min (26 steps) on 16 vCPUs, summing to 9.5 min."]}}